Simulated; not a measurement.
{"formula": "ZrFe4B4", "space_group": "P4_2/nmc", "property": "plasma frequency and Fermi velocity", "method": {"name": "r²SCAN", "program": "The DFT code and BoltzTraP2 26.3.1", "known_error": "In our tests on 28 metals, its plasma frequencies missed the measured ones by 13% in the median and were mostly too high, most of all in the magnets Fe and FeSn, at 1.7 and 2.6 times the measured."}, "notes": ["BoltzTraP2 interpolated the bands from 892 irreducible k-points. The sums over the Fermi surface are at 300 K, without spin–orbit coupling, averaged over magnetic domains. The plasma frequency is Drude's, unscreened. All electrons are taken to have one mean free path λ, which isn't calculated. Correlations that make electrons heavier are left out.", "These are the figures of the magnetic order that is given, and can change much with that order.", "The remaining notes are on the crystal's structure and ground state.", "r²SCAN puts the magnetic metals Cr, Fe and Co too low in energy beside many of their compounds, so one that has been made can seem unstable, most of all where that element is among its competing phases."], "caution": "The crystal's structure or ground state is in some doubt; see the notes after the results.", "structure": {"origin_choice": 2, "cell": {"a": 4.964, "c": 6.815}, "sites": [["Zr", "2a", 0.75, 0.25, 0.75], ["Fe", "8g", 0.25, 0.5064, 0.6146], ["B", "8g", 0.25, 0.0743, 0.9077]], "relaxed_in": "r²SCAN", "starting_structure": "a calculated one from the Alexandria database"}, "values": {"plasma_frequency_eV": 1.68, "rms_fermi_velocity_1e5_m_per_s": 1.83, "resistivity_times_mean_free_path_1e-16_ohm_m2": 35.4, "lowest_plasma_frequency_eV": 1.27, "highest_plasma_frequency_eV": 1.84, "resistivity_times_mean_free_path_along_best_axis_1e-16_ohm_m2": 30.8, "resistivity_times_mean_free_path_along_worst_axis_1e-16_ohm_m2": 50.5}, "ground_state": {"method": "r²SCAN", "program": "dft", "energy_above_hull_meV_per_atom": 210, "magnetic_order": "antiferromagnetic"}, "notes_on_the_results": {"notes": ["The plasma frequency is 1.84 eV in the ab plane and 1.27 along c, with a root mean square of 1.68. On their own k-mesh, these sums have 0.30 states per eV and atom at the Fermi level.", "The resistivity times λ is 30.8 × 10⁻¹⁶ Ω m² in the ab plane and 50.5 along c, with a harmonic mean of 35.4.", "The remaining notes are on the crystal's structure and ground state.", "DFT often gives a metal weak moments that the real one lacks, so this one's may not be real.", "In its magnetic order, a distortion shifts atoms by up to 0.01 Å, which is averaged out in the structure that is given."]}, "run_times": {"this_property": ["r²SCAN single point with band energies, 6 runs (18 atoms, 500 k-points, spin-polarised): from 44 s (bands at 141 k-points) to 70 s (bands at 320 k-points) on 16 vCPUs (AMD EPYC), summing to 5.9 min.", "BoltzTraP2, band interpolation and Boltzmann transport, 3 runs (18 atoms, 18 bands): from 7 s (141 irreducible k-points) to 12 s (892 irreducible k-points) on 4 vCPUs (AMD EPYC), summing to 26 s.", "Together these used 97 vCPU-minutes."]}}